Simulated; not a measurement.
{"formula": "Na2AgPuBr6", "space_group": "P2_1/c", "property": "relaxed structure and formation energy", "method": {"name": "r²SCAN+U (U = 1 eV on Pu)", "program": "dft", "known_error": "On 18 oxides and halides of Np and Pu in our tests, each left out of the fit of its elements' energies, it missed measured formation enthalpies by 0.04 eV per atom on average, but, partly against estimated enthalpies, it put some halides 0.05 to 0.27 too low."}, "notes": ["A learned potential took the relaxation's first steps, and DFT finished it. No distortion of lower symmetry was looked for, except any that an order of spins or orbitals brings, so the crystal may be unstable against one.", "The values with spin–orbit coupling rest on a further run, with no atom moved and the spins started along c. All the others leave it out.", "The hull is built from a list of measured and predicted phases of these elements, in the same method. Most of those were relaxed by a learned potential and then loosely by DFT, which in a few left the potential's cell as it was.", "The energies of the metals with a U, and of O₂, F₂ and Cl₂, each have a shift that is fitted to measured formation enthalpies.", "The density takes Pu's mass number as 244.", "A label such as Br1 counts that element's sites, in the structure's order.", "The formation energy is relative to bcc Na, fcc Ag, Pu's fitted energy and solid Br₂.", "Our list of phases has no other structure of this formula, so none was compared.", "The moments on plutonium are the spins alone, without the orbital moment, which opposes the spin and is usually as large or larger. The real moments on plutonium, and their order, may be quite different, or they may vanish. With five 5f electrons plutonium's real moment is about 1 μB at most, and with six it is zero, so a larger spin here doesn't mean a larger real moment.", "Plutonium has no stable isotope, so this crystal is radioactive.", "The formation energy isn't corrected for spin–orbit coupling.", "In our tests on NpO₂ and PuO₂, the gap in r²SCAN+U was 0.9 to 1.4 eV too narrow (against the measured gaps in McCleskey et al., J. Appl. Phys. 113, 013515, 2013).", "r²SCAN+U can choose the wrong magnetic order, or give one to a crystal that really has none."], "caution": "Some of these results are doubtful; see the notes after them.", "structure": {"cell": {"a": 7.146, "b": 7.701, "c": 12.755, "beta": 121.78}, "sites": [["Na", "4e", 0.1983, 0.0967, 0.7382], ["Ag", "2a", 0, 0, 0], ["Pu", "2d", 0.5, 0, 0.5], ["Br", "4e", 0.1023, 0.1843, 0.428], ["Br", "4e", 0.2447, 0.6815, 0.4216], ["Br", "4e", 0.4055, 0.0588, 0.2533]], "relaxed_in": "r²SCAN+U (U = 1 eV on Pu)", "before_relaxation": {"source": "a calculated one from the Alexandria database", "space_group": "P2_1/c", "cell": {"a": 7.211, "b": 7.694, "c": 12.974, "beta": 121.31}, "sites": [["Na", "4e", 0.1994, 0.0936, 0.739], ["Ag", "2a", 0, 0, 0], ["Pu", "2d", 0.5, 0, 0.5], ["Br", "4e", 0.1068, 0.1879, 0.4264], ["Br", "4e", 0.2388, 0.6875, 0.4204], ["Br", "4e", 0.4045, 0.0563, 0.2572]]}}, "values": {"formation_energy_eV_per_atom": -1.586, "energy_above_hull_meV_per_atom": 21, "band_gap_eV": 1.77, "gap_is_direct": true, "least_direct_gap_eV": 1.77, "density_g_per_cm3": 4.88, "volume_Å3_per_atom": 29.83, "magnetic_order": "ferromagnetic", "kind_of_order_is_decided_in_this_method": false, "net_moment_μB_per_formula_unit": 5.0, "band_gap_with_spin_orbit_eV": 1.68, "dimensions_of_bonding": 3, "is_polar": false, "nearest_neighbours_Å": {"Ag–Br": 2.8, "Pu–Br": 2.86, "Na–Br": 2.99}, "neighbours": {"Na": "7 Br (6 at 2.99 to 3.31 and 1 at 3.70 Å) [1 more Br at 4.11 Å]", "Ag": "6 Br (2 at 2.80, 2 at 2.83 and 2 at 3.03 Å) [AgBr₆ octahedron]", "Pu": "6 Br (2 at 2.86, 2 at 2.88 and 2 at 2.90 Å) [PuBr₆ octahedron]", "Br1": "1 Ag at 2.83 Å, 1 Pu at 2.86 Å and 3 Na (1 at 3.00, 1 at 3.31 and 1 at 3.70 Å)", "Br2": "1 Ag at 2.80 Å, 1 Pu at 2.90 Å and 2 Na at 3.06 and 3.21 Å", "Br3": "1 Pu at 2.88 Å, 2 Na at 2.99 and 3.02 Å and 1 Ag at 3.03 Å"}, "lowest_mixture_of_other_formulas": [{"formula": "NaBr", "space_group": "Fm-3m", "share_of_atoms": 0.4, "formation_energy_eV_per_atom": -1.807, "structure_is_from": "the Materials Project"}, {"formula": "PuBr3", "space_group": "C2/m", "share_of_atoms": 0.4, "formation_energy_eV_per_atom": -1.983, "structure_is_from": "the Materials Project"}, {"formula": "AgBr", "space_group": "Fm-3m", "share_of_atoms": 0.2, "formation_energy_eV_per_atom": -0.456, "structure_is_from": "the Materials Project"}], "energy_above_that_mixture_meV_per_atom": 21}, "notes_on_the_results": {"notes": ["Through its 7 Br, Na shares a face with 1 Ag, edges with 3 Na, 1 Ag and 3 Pu, and corners with 4 Na, 2 Ag and 1 Pu. Through its 6 Br, Ag shares faces with 2 Na, edges with 2 Na, and corners with 4 Na and 6 Pu. Through its 6 Br, Pu shares edges with 6 Na, and corners with 2 Na and 6 Ag.", "The magnetic order is undecided, since the lowest states are too close to rank with confidence. The spins lie 7.1 Å or more apart and hardly couple, so they would be paramagnetic at all but the lowest temperatures.", "The gap depends on the order: in r²SCAN+U and on the same k-points, another state, with opposed spins and no net moment, has a gap that is 0.11 eV wider.", "Occupations of the f shells' natural orbitals, out of 1 for each spin, with U = 1 eV on Pu: Pu, majority 1.00 × 3, 0.99 × 2, 0.08, 0.07 and minority 0.04 × 2, 0.03, 0.02, 0.01 × 2, 0.00. These 5f orbitals are found without spin–orbit coupling, which would mix them, so the real states are combinations of them.", "The electrons with a U may settle in several states, and this is the lowest that a search found in this cell.", "The band gap is direct, at the zone-boundary point k = (0.5, 0, 0). Both edges of the gap belong to the majority spin. Here k is in the reciprocal axes of the conventional cell."]}, "run_times": {"relaxation_and_ground_state": ["The learned potential PET-OMat, first guess at the structure, which DFT may not use (20 atoms): 14 s on 4 vCPUs (Intel Xeon).", "r²SCAN+U single point, 10 runs (spin-polarised): from 13 s (20 atoms, 12 k-points, light settings) to 8.0 min (40 atoms, 36 k-points) on 16 vCPUs (Intel Xeon), summing to 17 min.", "r²SCAN+U single point, 5 runs (20 atoms, spin-polarised, light settings): from 47 s (12 k-points) to 1.8 min (16 k-points) on 4 vCPUs (Intel Xeon), summing to 6.0 min.", "r²SCAN+U search for the lowest filling of the orbitals, 2 runs (20 atoms, 4 k-points, spin-polarised, light settings): 46 s to 8.4 min each on 4 vCPUs (Intel Xeon).", "r²SCAN+U relaxation (20 atoms, 24 k-points, spin-polarised, 7 steps): 5.3 min on 16 vCPUs (Intel Xeon).", "r²SCAN+U single point with band energies, 4 runs (20 atoms, spin-polarised): from 58 s (12 k-points, bands at 12 k-points) to 2.4 min (72 k-points, bands at 10 k-points) on 16 vCPUs (Intel Xeon), summing to 6.1 min.", "r²SCAN+U+SOC single point with band energies (20 atoms, 12 k-points, bands at 12 k-points): 10 min on 16 vCPUs (Intel Xeon).", "Together these used 11 vCPU-hours."]}}